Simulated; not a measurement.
{"formula": "GaSF", "space_group": "Pmn2_1", "property": "relaxed structure and formation energy", "method": {"name": "r²SCAN+rVV10", "program": "dft", "known_error": "On layered crystals in our tests, it missed measured formation enthalpies by 0.08 eV per atom and volumes by 1.9% on average; but in 131 F-rich crystals, r²SCAN+rVV10, mostly without a U, made every volume smaller than the measured one, by 6% on average. Its competing phases and elements may have used any of our builds. Put on one zero, their energies agreed within 0.13 meV per atom in nine of ten, but about one magnetic run in fifty ended in another state."}, "notes": ["A learned potential took the relaxation's first steps, and DFT finished it. No distortion of lower symmetry was looked for, except any that an order of spins or orbitals brings, so the crystal may be unstable against one.", "The hull is built from a list of measured and predicted phases of these elements, in the same method. Most of those were relaxed by a learned potential and then loosely by DFT, which in a few left the potential's cell as it was.", "Our list of phases has no other structure of this formula, so none was compared.", "The gap in r²SCAN+rVV10 is typically 20 to 30% too narrow, by our tests."], "values": {"formation_energy_eV_per_atom": -1.621, "energy_above_hull_meV_per_atom": 141, "cohesive_energy_eV_per_atom": 3.95, "band_gap_eV": 3.95, "gap_is_direct": false, "least_direct_gap_eV": 4.02, "density_g_per_cm3": 3.53, "volume_Å3_per_atom": 18.93, "magnetic_order": "none", "dimensions_of_bonding": 2, "is_polar": true, "nearest_neighbours_Å": {"Ga–F": 1.76, "Ga–S": 2.29}, "neighbours": {"Ga": "1 F at 1.76 Å and 3 S (2 at 2.29 and 1 at 2.31 Å) [GaFS₃ tetrahedron, angles 104 to 113°]", "S": "3 Ga (2 at 2.29 and 1 at 2.31 Å)", "F": "1 Ga at 1.76 Å"}, "shortest_distances_of_other_pairs_Å": {"Ga–Ga": 3.55}, "lowest_mixture_of_other_formulas": [{"formula": "Ga2S3", "space_group": "Cc", "share_of_atoms": 0.556, "formation_energy_eV_per_atom": -0.816, "structure_is_from": "the Materials Project"}, {"formula": "GaF3", "space_group": "R-3c", "share_of_atoms": 0.444, "formation_energy_eV_per_atom": -2.944, "structure_is_from": "the Materials Project"}], "energy_above_that_mixture_meV_per_atom": 141}, "structure": {"cell": {"a": 3.61, "b": 6.338, "c": 4.964}, "sites": [["Ga", "2a", 0, 0.1404, 0], ["S", "2a", 0, 0.8205, 0.2217], ["F", "2a", 0, 0.3391, 0.2473]], "relaxed_in": "r²SCAN+rVV10", "before_relaxation": {"source": "a calculated one from the Alexandria database", "space_group": "Pmn2_1", "cell": {"a": 3.653, "b": 6.607, "c": 5.163}, "sites": [["Ga", "2a", 0, 0.1322, 0], ["S", "2a", 0, 0.8274, 0.2285], ["F", "2a", 0, 0.3286, 0.2365]]}}, "notes_on_the_results": {"notes": ["Through its 3 S and 1 F, Ga shares corners with 6 Ga (Ga–S–Ga 101 to 104°).", "The strongest bonds, judged by their lengths, form layers, and the shortest contact between those is S–F at 3.05 Å.", "The formation energy is relative to α-Ga, orthorhombic S₈ and F₂ molecules.", "No moments survive from a start with parallel spins.", "The band gap is indirect, from a point near k = (0.03, 0, 0.23) to Γ. The least direct gap lies at Γ. Here k is in the reciprocal axes of the conventional cell."]}, "run_times": {"relaxation_and_ground_state": ["The learned potential PET-MAD, first guess at the structure, which DFT may not use (6 atoms): 12 s on 4 vCPUs (Intel Xeon).", "r²SCAN+rVV10 single point (6 atoms, 80 k-points, spin-polarised): 13 s on 4 vCPUs (Intel Xeon).", "r²SCAN+rVV10 relaxation (6 atoms, 80 k-points, 8 steps): 15 s on 4 vCPUs (Intel Xeon).", "r²SCAN+rVV10 relaxation (6 atoms, 300 k-points, 2 steps): 14 s on 16 vCPUs (Intel Xeon).", "r²SCAN+rVV10 single point with band energies, 3 runs (6 atoms, 80 k-points): from 9 s (bands at 21 k-points) to 15 s (bands at 120 k-points) on 4 vCPUs (Intel Xeon), summing to 33 s.", "Together these used 8.6 vCPU-minutes."]}}